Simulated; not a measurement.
{"step": "Ir(C2H4)2(acac)* + O* → Ir(C2H4)2* + CH3C(O)2CHC(CH3)O*", "abbreviations": {"acac": "acetylacetonate, C5H7O2"}, "face": "Ir(211)", "about": "Part of a network of reactions for the thermal atomic layer deposition of Ir on itself. The slab was cut from the crystal at rev-vdW-DF2's lattice (a = 3.859 Å), and is 8.5 Å thick, with its lowest 50% of atoms held. It has (111) terraces three atoms wide, between (100) steps. In rev-vdW-DF2's tests of this slab with Cl, CO and an adatom, a finer k-mesh than the energies' moved an energy of adsorption by up to 0.008 eV (0.4%), a wider cell (where the site was the same) by 0.009 eV (0.5%), and more held layers by 0.02 eV (1.2%), where the percentages are of those energies' mean size.", "method": "Plane-wave PAW DFT in our DFT code. rev-vdW-DF2 made the structures and vibrations, from starts that learned potentials proposed, and r²SCAN+rVV10, optB88-vdW and RPBE are single points on those structures. optB88-vdW is close kin to rev-vdW-DF2, so their agreement shows little, and RPBE has no dispersion, so it binds large fragments too weakly. A star marks what is adsorbed. Each fragment is alone in its cell on a clean face, where a film that grows is crowded and rough. Energies are electronic, with no zero-point energy unless they say so. The slab is Ir120, with its lowest 60 atoms held, in a cell of 1.82 nm² by 27.5 Å, with a dipole correction. Its k-mesh is 2×2 shifted for structures and 2×2 shifted for energies, which are extrapolated from a Gaussian smearing of 0.2 eV. Each energy had a search for lower electronic states. rev-vdW-DF2's also tested for a magnet, and the other methods have spin only where it found one. Wavenumbers are with the slab held still, so by the reduced mass the stretch of a bond to one of its atoms is too low, by up to about half where that atom is much the lighter. Reactants and products are each at their lowest found, and apart, from runs that aren't among those timed here. For a metal complex that any cycle doses, a whole silane, H2, O2, O3 and N2O, that is only among the forms in which it lands from the gas. Atoms count as bonded within 1.22 times the sum of their covalent radii plus 0.1 Å, and hollows of different stacking aren't told apart.", "search": "The learned potential PET-MAD began 64 scans, and refined the lowest. Another learned potential climbed from 32 copies of the lowest tops. DFT tried 2 of the lowest paths, and a lower one may exist. Moves between sites and conformers are taken to be faster than the step. One calculator jumped between all these structures, which is the likely cause of any warning on its trajectory's energy.", "known_errors": ["Against 15 barriers of small molecules on Ru, Rh, Ir and NiAl, derived from measurements (three are those of functionals that match molecular beams, one of them RPBE), the mean absolute error was 0.41 eV (46% of the mean size) in rev-vdW-DF2, 0.50 (55%) in r²SCAN+rVV10, 0.35 (39%) in optB88-vdW and 0.16 (18%) in RPBE. On average rev-vdW-DF2 put the 7 from the gas 0.56 eV (77%) too low, the 5 splittings on the surface 0.29 eV (31%) too low and the 3 recombinations 0.28 eV (22%) too high. In rev-vdW-DF2, 29 differences between them of over 0.2 eV (0.87 on average) were 58% off, and 86% had the right sign. So rev-vdW-DF2 missed our pass mark (0.2 eV and 25%, with differences under 50% off and 85% right in sign). RPBE met it. Trends between faces are barely tested. No measured case had a halogen, a precursor or a large ligand, or was on Mo or a silicide.", "In all 26 whole reactions that were checked against tabulated enthalpies (of metal halides, carbonyls and RuO₄), all four methods put the way from the gaseous precursor to the film too far uphill, by a mean 1.6 to 1.9 eV a molecule (47% to 57% of the mean size). Their spread doesn't show this error, and how it's shared among the steps is unknown.", "A random 162 steps were searched again on PET-MAD alone, about three times as hard and from another seed. In rev-vdW-DF2 its top was over 0.1 eV lower (about 14% of a typical barrier) in 24, and that much higher in 11. Only 10 of the lower ones were converged saddles that lead to the products, and those were at most 0.5 eV lower.", "As a test of the program alone, VASP made r²SCAN+rVV10 single points on the same structures for 1099 steps of smaller fragments without spin. Its barriers differed from our DFT code's by a mean 0.004 eV (0.6% of their mean size), and by at most 0.03."], "outcome": "On the lowest proposed path DFT couldn't converge this step's saddle, so the barrier is only an estimate, which may be too high or too low. The top is no stationary point: DFT relaxed it with its reacting coordinates held where PET-MAD's path was highest, and with springs on any other bond within the adsorbate that was about to part. Its distances from the slab were held too, as a first relaxation slid away from that point or was otherwise unsound. ", "reaction_energy_eV": {"rev-vdW-DF2": -1.04, "r²SCAN+rVV10": -1.03, "optB88-vdW": -0.92, "RPBE": -1.11, "range": "0.19 eV, 19% of their mean size (0.12 eV without RPBE)", "signs": "agree"}, "in_rev-vdW-DF2": {"apart": {"Ir(C2H4)2(acac)*": "Ir to 2 Ir; C to 1 Ir (×3); H to 1 Ir; O to 1 Ir (×2)", "O*": "O to 2 Ir", "Ir(C2H4)2*": "Ir to 5 Ir; C to 2 Ir; H to 1 Ir", "CH3C(O)2CHC(CH3)O*": "C to 1 Ir (×2); O to 1 Ir (×3)"}, "at_the_top": {"bonds_to_the_slab_Å": {"Ir1–Ir(s)": [2.62, 2.62, 2.67, 2.73, 2.73], "C2–Ir(s)": [2.23], "H4–Ir(s)": [1.9], "C11–Ir(s)": [2.14], "C18–Ir(s)": [2.23], "C20–Ir(s)": [2.12], "O28–Ir(s)": [2.0, 2.07, 2.19]}, "own_bonds_Å": {"Ir1–C2": 2.25, "C2–H4": 1.17, "Ir1–C5": 2.18, "C2–C5": 1.43, "Ir1–C8": 2.14, "C8–C11": 1.5, "C11–H12": 1.15, "C14–C18": 1.51, "C18–O19": 1.35, "C18–C20": 1.47, "C20–C22": 1.49, "C22–C23": 1.5, "C22–O27": 1.22}, "bader_charge_e": -1.08, "bader_charges_e": {"Ir1": 0.25, "C2": -0.21, "C5": -0.08, "C8": -0.1, "C11": -0.18, "C14": 0.06, "C18": 0.6, "O19": -0.97, "C20": -0.13, "C22": 0.98, "C23": -0.03, "O27": -1.11, "O28": -0.77}, "work_function_eV": {"clean": 5.53, "with_it": 4.84}, "d_band_centre_of_the_bonded_atoms_when_clean_eV": -2.08, "largest_move_of_a_slab_atom_Å": 0.19, "wavenumbers_cm-1": "156i 31i 67 72 90 96 110 116 134 135 156 158 171 185 212 240 252 258 280 283 299 321 360 397 412 415 464 488 503 532 572 584 610 627 672 685 796 819 857 888 889 952 963 977 978 997 1005 1034 1064 1083 1104 1116 1155 1159 1162 1203 1209 1218 1309 1322 1343 1351 1371 1384 1409 1418 1424 1441 1664 2223 2434 2517 2832 2930 2941 2975 2980 3001 3009 3038 3045 3060 3065 3130"}}, "notes": ["Whatever has over nine atoms other than H is in a wider cell than the rest. Each energy is taken against its own cell's clean slab."], "run_times": ["a search for a fragment's poses with the learned potential PET-MAD (147 atoms): 2,318 s on 16 vCPUs (AMD EPYC).", "a search for a step's saddles with the learned potential PET-MAD (148 atoms): 10,893 s on 16 vCPUs (Intel Xeon).", "rev-vdW-DF2 search for a saddle and its ends in our DFT code, with the learned potential PET-MAD choosing the steps (148 atoms): 4,864 s on 16 vCPUs (AMD EPYC).", "rev-vdW-DF2 relaxation of a slab in our DFT code (120 atoms): 117 s on 16 vCPUs (AMD EPYC).", "rev-vdW-DF2 single point on a slab in our DFT code, with a search for lower electronic states, 3 runs (120 to 148 atoms): 104 to 763 s each on 16 vCPUs (AMD EPYC).", "r²SCAN+rVV10 single point on a slab in our DFT code, with a search for lower electronic states, 2 runs (120 to 148 atoms): 311 to 964 s each on 16 vCPUs (AMD EPYC, Intel Xeon).", "optB88-vdW single point on a slab in our DFT code, with a search for lower electronic states, 2 runs (120 to 148 atoms): 120 to 203 s each on 16 vCPUs (AMD EPYC, Intel Xeon).", "RPBE single point on a slab in our DFT code, with a search for lower electronic states, 2 runs (120 to 148 atoms): 76 to 116 s each on 16 vCPUs (AMD EPYC, Intel Xeon).", "searches for saddles and their ends with a learned potential, and not DFT (148 atoms): 60 s on one shared H100.", "rev-vdW-DF2 relaxation of a held top in our DFT code, with the learned potential PET-MAD choosing the steps (148 atoms): 385 s on 16 vCPUs (Intel Xeon).", "rev-vdW-DF2 force constants of an adsorbate by finite differences in our DFT code, 5 runs (148 atoms): 1,355 to 2,541 s each on 16 vCPUs (AMD EPYC, Intel Xeon)."]}